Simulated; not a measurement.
{"series": "Al(C2H5)2(Cp)* → Al(C2H5)(Cp)* + C2H5* (Cp is cyclopentadienyl, C5H5), on the clean faces of conductors", "what_changes": "the face", "about": "These values are gathered from the members' own records, and the series may have further members that aren't given here. A pair of members is compared in the methods that have both. The methods disagree on it if two put it in opposite orders, each by more than any stated margin, and it's otherwise too close to tell if one is within that margin. Signs are counted likewise. A percentage is null where the mean size is within the margin. Agreement between methods doesn't show that they're right.", "quantities": [{"quantity": "the reaction's energy, in eV", "methods_and_checks": ["Plane-wave PAW DFT. rev-vdW-DF2 made the structures and vibrations, from starts that learned potentials proposed, and r²SCAN+rVV10, optB88-vdW and RPBE are single points on those structures. optB88-vdW is close kin to rev-vdW-DF2, so their agreement shows little, and RPBE has no dispersion, so it binds large fragments too weakly. A star marks what is adsorbed. Each fragment is alone in its cell on a clean face, where a film that grows is crowded and rough. Energies are electronic, with no zero-point energy unless they say so. Against 9 binding energies of H, O and small molecules on Ru, Rh and Ir, derived from measurements, the mean absolute error was 0.33 eV (29% of the mean size) in rev-vdW-DF2, 0.49 (43%) in r²SCAN+rVV10, 0.33 (29%) in optB88-vdW and 0.29 (25%) in RPBE. In rev-vdW-DF2, all of them were too strong. RPBE's error is mostly that of NH₃ and two alkanes, which it binds too weakly or not at all. In rev-vdW-DF2, 7 differences between them of over 0.2 eV (0.61 on average) were 25% off, and 100% had the right sign. So rev-vdW-DF2 missed our pass mark (0.2 eV and 25%, with differences under 50% off and 85% right in sign). Trends between faces are barely tested. No measured case had a halogen, a precursor or a large ligand, or was on Mo or a compound. In all 26 whole reactions that were checked against tabulated enthalpies (of metal halides, carbonyls and RuO₄), all four methods put the way from the gaseous precursor to the film too far uphill, by a mean 1.6 to 1.9 eV a molecule (47% to 57% of the mean size). Their spread doesn't show this error, and how it's shared among the steps is unknown."], "members": [{"member": "Al₃Sc(111)", "note": "Al(C2H5)2(Cp)* has a ring that lies on the slab, and holds its Al by only one carbon, so it's well on the way to splitting.", "rev-vdW-DF2": -0.08, "r²SCAN+rVV10": -0.06, "optB88-vdW": -0.12}, {"member": "Al₃Ta(110)", "rev-vdW-DF2": 0.06, "r²SCAN+rVV10": 0.18, "optB88-vdW": 0.04, "RPBE": -0.3}, {"member": "Al₃Ti(110)", "rev-vdW-DF2": -0.36, "r²SCAN+rVV10": -0.36, "optB88-vdW": -0.35, "RPBE": -0.47}, {"member": "CoAl(110)", "note": "Al(C2H5)2(Cp)* has a ring that lies on the slab, and holds its Al by only one carbon, so it's well on the way to splitting. Al(C2H5)(Cp)* has a ring that lies on the slab, and holds its Al by only one carbon, so it's well on the way to splitting.", "rev-vdW-DF2": -0.33, "r²SCAN+rVV10": -0.44, "optB88-vdW": -0.26, "RPBE": -0.37}, {"member": "D0₂₃-ZrAl₃(110)", "r²SCAN+rVV10": -0.16, "optB88-vdW": -0.26, "RPBE": -0.57}, {"member": "IrAl(110)", "note": "Al(C2H5)2(Cp)* has a ring that lies on the slab, and holds its Al by only one carbon, so it's well on the way to splitting. Al(C2H5)(Cp)* has a ring that lies on the slab, and holds its Al by only one carbon, so it's well on the way to splitting.", "rev-vdW-DF2": -0.32, "r²SCAN+rVV10": -0.28, "optB88-vdW": -0.32, "RPBE": -0.49}, {"member": "NiAl(100)", "note": "Al(C2H5)2(Cp)* has a ring that lies on the slab, and holds its Al by only one carbon, so it's well on the way to splitting. Al(C2H5)(Cp)* has a ring that lies on the slab, and holds its Al by only one carbon, so it's well on the way to splitting.", "rev-vdW-DF2": -0.33, "r²SCAN+rVV10": -0.19, "optB88-vdW": -0.37, "RPBE": -0.51}, {"member": "NiAl(110)", "note": "Al(C2H5)2(Cp)* has a ring that lies on the slab, and holds its Al by only one carbon, so it's well on the way to splitting.", "rev-vdW-DF2": 0.14, "r²SCAN+rVV10": 0.4, "optB88-vdW": -0.07, "RPBE": -0.27}, {"member": "Ni₂Al₃(10-11)", "note": "Al(C2H5)2(Cp)* has a ring that lies on the slab, and holds its Al by only one carbon, so it's well on the way to splitting. Al(C2H5)(Cp)* has a ring that lies on the slab, and holds its Al by only one carbon, so it's well on the way to splitting.", "rev-vdW-DF2": -0.5, "r²SCAN+rVV10": -0.54, "optB88-vdW": -0.51, "RPBE": -0.63}, {"member": "RhAl(110)", "note": "Al(C2H5)2(Cp)* has a ring that lies on the slab, and holds its Al by only one carbon, so it's well on the way to splitting. Al(C2H5)(Cp)* has a ring that lies on the slab, and holds its Al by only one carbon, so it's well on the way to splitting.", "rev-vdW-DF2": -0.14, "r²SCAN+rVV10": -0.06, "optB88-vdW": -0.16, "RPBE": -0.33}, {"member": "RuAl(100)", "note": "Al(C2H5)2(Cp)* has a ring that lies on the slab, and holds its Al by only one carbon, so it's well on the way to splitting.", "rev-vdW-DF2": 0.08, "r²SCAN+rVV10": 0.14, "optB88-vdW": 0.09, "RPBE": -0.04}, {"member": "RuAl(110)", "note": "Al(C2H5)2(Cp)* has a ring that lies on the slab, and holds its Al by only one carbon, so it's well on the way to splitting. Al(C2H5)(Cp)* has a ring that lies on the slab, and holds its Al by only one carbon, so it's well on the way to splitting.", "rev-vdW-DF2": -0.27, "r²SCAN+rVV10": -0.3, "optB88-vdW": -0.15, "RPBE": -0.36}, {"member": "γ-TiAl(110)", "rev-vdW-DF2": -0.21, "r²SCAN+rVV10": -0.18, "optB88-vdW": -0.21, "RPBE": -0.41}, {"member": "η₂-CuAl(001)", "note": "Al(C2H5)2(Cp)* has a ring that lies on the slab, and holds its Al by only one carbon, so it's well on the way to splitting.", "rev-vdW-DF2": -0.23, "r²SCAN+rVV10": -0.08, "optB88-vdW": -0.27, "RPBE": -0.45}, {"member": "θ-CuAl₂(001)", "note": "Al(C2H5)2(Cp)* has a ring that lies on the slab, and holds its Al by only one carbon, so it's well on the way to splitting. ", "rev-vdW-DF2": -0.3, "r²SCAN+rVV10": -0.13, "optB88-vdW": -0.44, "RPBE": -0.75}, {"member": "θ-CuAl₂(101)", "rev-vdW-DF2": -0.15, "r²SCAN+rVV10": -0.33, "optB88-vdW": -0.08, "RPBE": -0.22}]}, {"quantity": "the barrier, as the rise from the reactants to the highest of them, the top and the products, in eV", "methods_and_checks": ["Plane-wave PAW DFT. rev-vdW-DF2 made the structures and vibrations, from starts that learned potentials proposed, and r²SCAN+rVV10, optB88-vdW and RPBE are single points on those structures. optB88-vdW is close kin to rev-vdW-DF2, so their agreement shows little, and RPBE has no dispersion, so it binds large fragments too weakly. A star marks what is adsorbed. Each fragment is alone in its cell on a clean face, where a film that grows is crowded and rough. Energies are electronic, with no zero-point energy unless they say so. Against 15 barriers of small molecules on Ru, Rh, Ir and NiAl, derived from measurements (three are those of functionals that match molecular beams, one of them RPBE), the mean absolute error was 0.41 eV (46% of the mean size) in rev-vdW-DF2, 0.50 (55%) in r²SCAN+rVV10, 0.35 (39%) in optB88-vdW and 0.16 (18%) in RPBE. On average rev-vdW-DF2 put the 7 from the gas 0.56 eV (77%) too low, the 5 splittings on the surface 0.29 eV (31%) too low and the 3 recombinations 0.28 eV (22%) too high. In rev-vdW-DF2, 29 differences between them of over 0.2 eV (0.87 on average) were 58% off, and 86% had the right sign. So rev-vdW-DF2 missed our pass mark (0.2 eV and 25%, with differences under 50% off and 85% right in sign). RPBE met it. Trends between faces are barely tested. No measured case had a halogen, a precursor or a large ligand, or was on Mo or a silicide. In all 26 whole reactions that were checked against tabulated enthalpies (of metal halides, carbonyls and RuO₄), all four methods put the way from the gaseous precursor to the film too far uphill, by a mean 1.6 to 1.9 eV a molecule (47% to 57% of the mean size). Their spread doesn't show this error, and how it's shared among the steps is unknown."]}]}